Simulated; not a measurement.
{"formula": "CdSiAsP", "space_group": "I2_12_12_1", "property": "Bader charges", "method": {"name": "r²SCAN, with Bader's analysis of the density", "program": "our DFT code", "known_error": "In our tests on over 100 crystals, our DFT code's and VASP's mean charges of an element differed by 0.01 e in the median, and by about 0.3 e at most, in perchlorates, where our DFT code's match a calculation with all the electrons."}, "notes": ["A Bader charge is not an oxidation state: in a salt it's usually smaller, and in an alloy it also counts how the atoms share the space.", "Our own script averages the atoms' charges, and gives any maximum of the density on a bond between two like atoms of a non-metal or metalloid to those atoms.", "The remaining notes are on the crystal's structure and ground state.", "The gap in r²SCAN is typically 20 to 30% too narrow, by our tests."], "structure": {"cell": {"a": 5.765, "b": 5.845, "c": 10.705}, "sites": [["Cd", "4c", 0, 0.25, 0.1172], ["Si", "4c", 0, 0.25, 0.6209], ["As", "4a", 0.2882, 0, 0.25], ["P", "4b", 0.25, 0.5486, 0]], "relaxed_in": "r²SCAN", "starting_structure": "a calculated one, made by putting other elements into a structure from the Materials Project or the Crystallography Open Database and relaxing it with the learned potential PET-OMat"}, "values": {"mean_charges_e": {"Cd": 0.62, "Si": 1.76, "As": -1.02, "P": -1.36}, "mean_basin_volumes_Å3": {"Cd": 21.6, "Si": 11.1, "As": 29.3, "P": 28.3}}, "ground_state": {"method": "r²SCAN", "program": "our DFT code", "energy_above_hull_meV_per_atom": 6, "magnetic_order": "none"}, "run_times": {"this_property": ["Our DFT code, r²SCAN single point with Bader charges (8 atoms, 240 k-points): 18 s on 4 vCPUs (Intel Xeon)."]}}